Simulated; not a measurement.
{"material": "amorphous SiO₂/largely crystalline HfO₂ with an oxide layer of 75% Lu and 25% Be", "family": "dipole layers between amorphous silica and largely crystalline hafnia", "design": {"dopant": "Lu", "codopant": "Be", "share": 25}, "added_cations_1e14_per_cm2": {"Be": 1.81, "Lu": 5.44}, "method": "Learned potentials made this structure. NEP89 quenched the two films, and PET-MAD relaxed them, and then, with every mass set to 25 u, melted the middle of the stack at 5000 K, held it at 3200 K for 4.5 ps, cooled it to 1400 K in 9 ps and then to 100 K, and relaxed it. r²SCAN at 500 eV (PAW, Γ point, dipole correction) then relaxed it for up to 12 steps, towards 0.12 eV/Å. Atoms tagged 0 stayed where the potentials put them, and those tagged 2 moved as one body. The undoped stacks' and crystalline oxides' values were calculated beforehand in the DFT code, with the same PAW files. A threshold shift is the vacuum step of a blank, which is the same stack with a layer of HfO₂, less this stack's.", "check_against_measurements": "This method missed its check: for six elements, differences between mean shifts were 0.32 V off, where 0.25 was allowed and predicting no change gives 0.44. That supports a large change's direction, and not its size. The other quantities are unchecked. No measured shift was compared for Be. No measured shift was compared for Lu.", "limits": "There is no silicon channel, gate metal or fixed charge, and the layer was put at the interface by hand. The potentials have no explicit long-range electrostatics. PET-MAD's energies favour large dipoles more than r²SCAN's do, so it probably exaggerates differences between layers. The slab's free faces can set its gap. The melt's height is fixed by an assumed volume for each oxide, which the added thickness mostly repeats.", "note": "This is one small glass. Its step scatters from glass to glass by 0.6 to 1.2 V, depending on the layer, so only the mean of many is a prediction. A state's shares are as the DFT code divides it among the atoms, and another division would give other shares.", "zero_of_the_shifts": "The blank only adds HfO₂ to HfO₂, which should shift nothing, yet its vacuum step lies 0.26 ± 0.05 V from that of the stack with no layer, for an unknown cause. So the zero of these shifts is unsure by about that much, and those from the blank were mostly more negative than the measured ones. This layer's mean shift is negative from the blank and positive from the stack with no layer, so the calculation doesn't show which way it moves a threshold.", "threshold_shift_of_all_cells_V": {"mean": -0.246, "standard_error": 0.077, "cells": 128, "mean_from_the_stack_with_no_layer": 0.019}, "r2SCAN": {"vacuum_step_hafnia_less_silica_eV": -2.506, "slab_gap_eV": 3.017, "highest_filled_state_shares": {"Si": 0.04, "O": 0.94, "Hf": 0.0, "Lu": 0.02, "Be": 0.0}, "lowest_empty_state_shares": {"Si": 0.0, "O": 0.41, "Hf": 0.58, "Lu": 0.01, "Be": 0.0}, "threshold_shift_V": 0.201, "largest_force_left_eV_per_angstrom": 0.065, "dopants": {"Be": {"effective_coordination_number": 3.16, "oxygen_bond_angstrom": 1.59, "share_of_its_oxygens_on_Si": 0.67, "share_of_its_oxygens_on_Hf": 0.67}, "Lu": {"effective_coordination_number": 5.17, "oxygen_bond_angstrom": 2.211, "share_of_its_oxygens_on_Si": 0.63, "share_of_its_oxygens_on_Hf": 0.5}}, "Si_O_Si_bridges": 36, "oxygens_on_one_Si": 24, "O_O_bonds": 0}, "structure_from_the_learned_potentials": {"cell_angstrom": [10.5, 10.5, 29.0], "elements": "Si O Si Si Si O O Si O O Si O O O O O Si O Si O O O O Si O Si Si O O O O Si O O O Si Si Si O O O Si Si Si Si O Si O O O O O O Si O O Si O O O O O O O O O Si O O Si O O Hf Hf O O O O Hf O Hf O O O O O O O Hf O O O O Hf Hf O O O Hf Hf O O Hf Hf O O O Hf O O O O O O O Hf Hf O Hf O O O O O O O O Hf O Hf O Hf Hf O O Hf O Hf O Hf O Hf Hf O Lu O Lu O O O Lu O O O Lu Be O Lu O Lu O O Be", "tags": "0001010000011000011101010110001101000011101101101010110000110100111010112122212111221112112122221221222122112211222122111122111212112112212211111111111111111111111", "positions_angstrom": [[4.517, 4.554, 6.374], [3.075, 4.313, 7.068], [4.161, 9.939, 6.391], [5.457, 8.624, 16.909], [8.043, 7.101, 6.457], [6.362, 3.685, 14.674], [4.951, 3.144, 5.718], [3.866, 0.668, 8.872], [1.1, 3.578, 8.734], [8.564, 9.489, 8.823], [5.426, 1.963, 6.735], [7.368, 9.375, 14.108], [7.88, 3.632, 12.682], [9.339, 2.092, 8.462], [1.422, 2.11, 6.627], [8.844, 5.83, 5.86], [1.598, 0.598, 7.208], [4.032, 1.517, 14.984], [9.076, 6.378, 14.034], [7.014, 9.212, 16.726], [9.036, 8.365, 6.519], [2.983, 6.347, 10.365], [6.899, 2.22, 7.3], [2.842, 3.797, 12.9], [2.257, 0.732, 8.686], [4.365, 7.109, 10.725], [7.717, 10.104, 15.493], [7.51, 6.721, 7.954], [4.508, 1.939, 8.089], [8.569, 0.456, 6.566], [4.568, 8.872, 15.653], [2.987, 0.984, 13.835], [5.689, 4.797, 7.481], [7.48, 6.067, 14.36], [2.621, 10.382, 6.172], [6.006, 6.187, 8.253], [9.541, 4.578, 6.576], [8.461, 1.982, 7.081], [4.085, 0.674, 10.466], [5.576, 6.394, 9.808], [9.557, 7.484, 17.89], [9.264, 9.726, 7.355], [8.546, 3.491, 16.976], [1.672, 6.282, 11.393], [1.624, 3.633, 7.181], [9.416, 7.852, 13.454], [8.473, 9.148, 12.905], [5.227, 0.574, 5.92], [4.112, 8.705, 10.677], [0.638, 4.596, 6.317], [9.711, 3.707, 10.667], [5.017, 7.252, 7.533], [2.603, 2.15, 12.782], [3.342, 9.988, 11.319], [9.304, 4.631, 8.21], [4.519, 5.859, 5.383], [5.155, 7.275, 5.906], [0.322, 10.137, 7.4], [5.141, 9.228, 18.397], [7.878, 8.661, 11.529], [6.736, 7.377, 5.522], [0.259, 6.737, 10.708], [4.384, 8.617, 5.485], [4.37, 9.854, 8.031], [1.634, 0.378, 14.542], [4.935, 6.941, 12.237], [8.882, 4.576, 11.774], [8.979, 3.137, 6.059], [9.582, 10.282, 12.99], [10.008, 3.449, 9.094], [3.681, 10.174, 12.996], [9.723, 5.288, 13.021], [3.88, 2.796, 22.096], [2.293, 5.794, 19.617], [9.124, 1.385, 21.611], [3.882, 1.424, 23.571], [2.133, 3.914, 21.794], [9.93, 10.44, 18.811], [0.382, 2.799, 22.092], [7.1, 5.333, 19.304], [5.289, 0.59, 19.473], [2.569, 3.978, 14.532], [5.629, 1.385, 21.611], [3.878, 6.683, 23.542], [1.854, 2.029, 17.216], [5.79, 7.01, 17.182], [7.255, 2.705, 19.946], [2.136, 9.17, 21.782], [6.033, 5.445, 15.825], [6.937, 3.693, 17.169], [7.381, 4.244, 23.615], [0.324, 2.413, 19.959], [3.877, 4.241, 23.617], [0.384, 8.054, 22.063], [5.629, 5.392, 23.18], [9.129, 3.911, 21.8], [1.748, 8.039, 14.976], [3.887, 9.48, 23.601], [9.134, 0.129, 23.188], [0.893, 7.395, 16.559], [5.629, 3.912, 21.805], [0.383, 4.244, 23.609], [7.384, 8.05, 22.067], [5.572, 2.263, 15.926], [0.38, 6.684, 23.535], [5.626, 6.639, 21.588], [4.163, 2.548, 19.974], [9.067, 6.138, 19.364], [5.638, 9.168, 21.786], [2.133, 6.643, 21.584], [0.576, 8.191, 20.024], [7.901, 5.695, 11.137], [7.378, 1.426, 23.572], [0.385, 9.481, 23.601], [0.383, 1.425, 23.562], [8.963, 1.535, 19.514], [3.885, 8.051, 22.064], [7.378, 6.684, 23.543], [5.732, 3.809, 19.009], [3.65, 7.825, 20.02], [9.798, 6.398, 15.478], [2.064, 7.351, 12.577], [9.125, 6.64, 21.585], [7.388, 9.481, 23.606], [7.685, 7.904, 19.758], [4.409, 5.259, 19.463], [5.393, 1.747, 17.914], [2.132, 5.392, 23.173], [9.242, 4.81, 17.611], [7.378, 2.798, 22.098], [1.346, 9.32, 17.332], [8.512, 9.174, 18.326], [9.13, 5.392, 23.175], [0.344, 5.441, 19.782], [7.346, 0.134, 19.311], [5.636, 0.13, 23.19], [2.137, 1.387, 21.609], [2.52, 3.855, 16.483], [9.133, 9.169, 21.783], [2.136, 0.13, 23.187], [2.247, 7.07, 18.071], [2.2, 2.129, 19.286], [2.138, 8.933, 19.165], [2.376, 4.02, 18.627], [0.551, 0.503, 16.412], [9.139, 2.129, 17.56], [5.62, 7.012, 19.418], [4.716, 6.015, 14.655], [1.807, 4.747, 12.048], [1.765, 9.909, 11.361], [8.83, 7.613, 10.05], [7.113, 1.09, 15.524], [1.119, 5.25, 16.526], [3.141, 0.253, 19.304], [6.051, 5.163, 12.628], [7.891, 3.54, 14.211], [4.355, 4.064, 12.45], [3.738, 7.773, 13.963], [4.57, 4.088, 16.781], [0.896, 9.195, 13.122], [8.971, 3.691, 15.405], [9.194, 9.958, 16.156], [10.082, 5.08, 16.246]]}, "structure_after_r2SCAN": {"cell_angstrom": [10.5, 10.5, 29.0], "elements": "Si O Si Si Si O O Si O O Si O O O O O Si O Si O O O O Si O Si Si O O O O Si O O O Si Si Si O O O Si Si Si Si O Si O O O O O O Si O O Si O O O O O O O O O Si O O Si O O Hf Hf O O O O Hf O Hf O O O O O O O Hf O O O O Hf Hf O O O Hf Hf O O Hf Hf O O O Hf O O O O O O O Hf Hf O Hf O O O O O O O O Hf O Hf O Hf Hf O O Hf O Hf O Hf O Hf Hf O Lu O Lu O O O Lu O O O Lu Be O Lu O Lu O O Be", "tags": "0001010000011000011101010110001101000011101101101010110000110100111010112122212111221112112122221221222122112211222122111122111212112112212211111111111111111111111", "positions_angstrom": [[4.517, 4.554, 6.374], [3.075, 4.313, 7.068], [4.161, 9.939, 6.391], [5.631, 8.545, 16.75], [8.043, 7.101, 6.457], [6.451, 3.634, 14.54], [4.951, 3.144, 5.718], [3.866, 0.668, 8.872], [1.1, 3.578, 8.734], [8.564, 9.489, 8.823], [5.426, 1.963, 6.735], [7.406, 9.419, 13.923], [7.965, 3.576, 12.592], [9.339, 2.092, 8.462], [1.422, 2.11, 6.627], [8.844, 5.83, 5.86], [1.598, 0.598, 7.208], [4.131, 1.421, 14.836], [9.089, 6.378, 13.927], [7.15, 9.202, 16.521], [9.036, 8.365, 6.519], [2.994, 6.302, 10.255], [6.899, 2.22, 7.3], [2.894, 3.693, 12.728], [2.257, 0.732, 8.686], [4.365, 7.044, 10.676], [7.851, 10.112, 15.295], [7.51, 6.721, 7.954], [4.508, 1.939, 8.089], [8.569, 0.456, 6.566], [4.646, 8.788, 15.57], [3.059, 0.907, 13.704], [5.689, 4.797, 7.481], [7.495, 6.047, 14.219], [2.621, 10.382, 6.172], [6.006, 6.187, 8.253], [9.541, 4.578, 6.576], [8.461, 1.982, 7.081], [4.142, 0.634, 10.451], [5.599, 6.328, 9.809], [9.771, 7.441, 17.743], [9.264, 9.726, 7.355], [8.683, 3.464, 16.845], [1.687, 6.201, 11.281], [1.624, 3.633, 7.181], [9.4, 7.846, 13.329], [8.46, 9.112, 12.698], [5.227, 0.574, 5.92], [4.18, 8.641, 10.608], [0.638, 4.596, 6.317], [9.787, 3.655, 10.666], [5.017, 7.252, 7.533], [2.686, 2.043, 12.614], [3.409, 9.915, 11.245], [9.304, 4.631, 8.21], [4.519, 5.859, 5.383], [5.155, 7.275, 5.906], [0.322, 10.137, 7.4], [5.375, 9.118, 18.261], [7.79, 8.519, 11.404], [6.736, 7.377, 5.522], [0.27, 6.638, 10.601], [4.384, 8.617, 5.485], [4.37, 9.854, 8.031], [1.695, 0.324, 14.395], [4.914, 6.839, 12.188], [8.948, 4.546, 11.713], [8.979, 3.137, 6.059], [9.597, 10.217, 12.66], [10.008, 3.449, 9.094], [3.748, 10.074, 12.914], [9.768, 5.291, 12.936], [4.171, 2.657, 21.925], [2.56, 5.708, 19.421], [9.414, 1.246, 21.44], [4.173, 1.284, 23.399], [2.424, 3.775, 21.623], [10.117, 10.339, 18.517], [0.672, 2.66, 21.92], [7.379, 5.227, 19.229], [5.531, 0.488, 19.292], [2.623, 3.833, 14.358], [5.92, 1.246, 21.439], [4.169, 6.544, 23.37], [2.031, 1.929, 17.068], [6.03, 6.949, 17.022], [7.539, 2.575, 19.796], [2.426, 9.031, 21.611], [6.054, 5.379, 15.658], [7.077, 3.661, 17.048], [7.672, 4.105, 23.444], [0.599, 2.258, 19.788], [4.168, 4.102, 23.445], [0.675, 7.914, 21.891], [5.92, 5.253, 23.009], [9.42, 3.772, 21.628], [1.764, 8.006, 14.828], [4.178, 9.34, 23.429], [9.425, -0.01, 23.017], [1.024, 7.293, 16.427], [5.92, 3.772, 21.633], [0.674, 4.105, 23.438], [7.674, 7.911, 21.895], [5.669, 2.194, 15.76], [0.671, 6.544, 23.363], [5.917, 6.5, 21.417], [4.434, 2.439, 19.814], [9.328, 6.056, 19.198], [5.929, 9.029, 21.614], [2.424, 6.504, 21.413], [0.893, 8.086, 19.847], [7.941, 5.613, 11.031], [7.669, 1.286, 23.4], [0.676, 9.342, 23.429], [0.674, 1.286, 23.39], [9.226, 1.416, 19.332], [4.176, 7.912, 21.893], [7.669, 6.545, 23.372], [6.023, 3.712, 18.912], [3.919, 7.68, 19.846], [9.854, 6.38, 15.349], [2.066, 7.273, 12.462], [9.416, 6.501, 21.414], [7.678, 9.341, 23.434], [7.939, 7.815, 19.602], [4.68, 5.154, 19.263], [5.639, 1.641, 17.747], [2.423, 5.253, 23.002], [9.414, 4.768, 17.464], [7.669, 2.658, 21.926], [1.56, 9.211, 17.187], [8.659, 9.094, 18.101], [9.421, 5.252, 23.004], [0.61, 5.358, 19.595], [7.583, 0.032, 19.156], [5.927, -0.01, 23.018], [2.428, 1.248, 21.438], [2.626, 3.764, 16.299], [9.424, 9.03, 21.612], [2.427, -0.01, 23.015], [2.503, 6.947, 17.851], [2.465, 2.041, 19.098], [2.439, 8.816, 18.951], [2.607, 3.93, 18.452], [0.711, 0.391, 16.313], [9.308, 2.105, 17.415], [5.897, 6.915, 19.246], [4.655, 5.97, 14.622], [1.844, 4.656, 11.915], [1.832, 9.84, 11.258], [8.837, 7.553, 9.929], [7.296, 1.113, 15.367], [1.222, 5.163, 16.316], [3.391, 0.156, 19.11], [6.118, 5.072, 12.426], [7.978, 3.493, 14.106], [4.405, 3.984, 12.29], [3.748, 7.725, 13.86], [4.665, 3.95, 16.544], [0.897, 9.135, 12.975], [9.086, 3.692, 15.273], [9.339, 9.904, 15.913], [10.175, 5.014, 16.016]]}, "run_times": ["melt and quench of 2 cells with the learned potential PET-MAD, 64 runs (163 atoms): 2,660 to 5,688 s each on 4 vCPUs (AMD EPYC, Intel Xeon).", "r²SCAN relaxation, 128 runs (163 atoms): 134 to 571 s each on 16 vCPUs (AMD EPYC, Intel Xeon).", "HSE06 single point, 4 runs (163 atoms): 427 to 854 s each on 16 vCPUs (AMD EPYC, Intel Xeon)."]}